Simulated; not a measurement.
{"formula": "Rb2Ce2US6", "space_group": "C2/m", "property": "magnetic ordering temperature, exchange couplings and magnons", "method": {"name": "r²SCAN+rVV10 fit to collinear orders' energies, with a classical Monte Carlo", "program": "The DFT code and UppASD 6.0.2", "known_error": "Our tests had too few crystals with such spins to give its error."}, "notes": ["These values belong to the calculated collinear order, which may well not be the real one, and another order would have others.", "The couplings are from the energies of collinear orders, with the relaxed crystal held. 24 runs were made, in cells of up to 22 atoms, of which 3 are left out, for moments that changed their sizes or directions. The k-meshes have 30 to 63 points. The order's distortion, which is averaged out of the structure, is left out of these runs too. It lowers the calculated order, so the model can understate that order's stability and its ordering temperature.", "The Curie–Weiss temperature is much rougher than an ordering temperature, and can have the wrong sign where couplings compete.", "The remaining notes are on the crystal's structure and ground state.", "r²SCAN leaves the 4f electron of trivalent Ce at the Fermi level, which can make an insulator a metal. A partly filled 4f shell has several states in r²SCAN, and a calculation can end in one that is up to 0.1 eV per atom above the lowest.", "A partly filled 5f shell has several states in r²SCAN, and a calculation can end in one that is up to 0.1 eV per atom above the lowest, with another gap and another ranking of the magnetic orders.", "The ground state's moments on uranium are the spins alone, without the orbital moments that spin–orbit coupling brings. The real moments on uranium, and their order, may be quite different, or they may vanish.", "r²SCAN puts the filled 5f levels of uranium too high and the empty ones too low, so the real gap may be much wider than r²SCAN's.", "r²SCAN+rVV10 can choose the wrong magnetic order, or give one to a crystal that really has none."], "caution": "Some of these results are doubtful; see the notes after them.", "values": {"neel_temperature_K": null}, "structure": {"cell": {"a": 7.237, "b": 12.479, "c": 8.059, "beta": 107.66}, "sites": [["Rb", "4g", 0, 0.1701, 0], ["Ce", "4h", 0, 0.3341, 0.5], ["U", "2c", 0, 0, 0.5], ["S", "4i", 0.2511, 0, 0.3091], ["S", "8j", 0.2231, 0.1615, 0.6907]], "relaxed_in": "r²SCAN+rVV10", "starting_structure": "a calculated one from the Alexandria database"}, "ground_state": {"method": "r²SCAN+rVV10", "program": "dft", "energy_above_hull_meV_per_atom": 34, "magnetic_order": "antiferromagnetic"}, "notes_on_the_results": {"notes": ["Those differ slightly, which adds to the error of any difference between the runs, and can by itself fail a check.", "The fit is too poor for any of the figures below to be given as a value. Such a misfit comes from couplings of more than two spins, from orbitals that are filled differently in different orders, or from longer couplings than could be fitted.", "They are fitted to E = −Σ J e·e over pairs of unit vectors, so a positive J favours parallel spins. There are 8 couplings, out to 8.0 Å, which take in those of longer bonds. Of the couplings, 7 are too small to tell from none, and taken as none. The fit has no separate term for 2 bonds within that reach, the shortest at 7.24 Å, so their couplings are either missing or taken in by others. The fit misses the energies by 8.1 meV per spin, where those energies span 32 meV per spin. The spins are Ce 1.0 and U 2.0 μB, by the orders' net moments. Spin–orbit coupling is left out, and the functional describes the f moments of Ce and U badly, so what follows may be far from the truth.", "The chief couplings in meV, each with the first atom's number of such neighbours and how their spins lie: Ce–U +3.63 (2 at 4.17 Å, half opposed).", "All of one atom's couplings add up to: Ce 0.00, U 0.00 meV. In such a sum each counts as positive where it favours this order. In the model, parallel spins lie 4.8 meV per spin below this order, with the structure held.", "Cooled in UppASD, the model ends in a spiral or canted state, 4.8 meV per spin below this order. In that state the Ce–U pairs at 4.17 Å that are opposed in this order have a mean cosine of +1.00. The gain is under twice what the fit misses its own energies by, so it doesn't show which state is really lower.", "In a classical Monte Carlo (UppASD) the cooled state orders at 1.8 K, against 40 K in mean field. That state isn't the collinear order that was calculated. Its couplings of over a twentieth of the strongest join the spins only into chains. The Monte Carlo's figure then rests on what little holds the order together, and on the shape of the sample that was simulated, so it isn't given as a value. Whether and where the real crystal orders would also depend on quantum fluctuations and on the anisotropy, which is left out. The Curie–Weiss temperature is +37 K for these classical spins.", "With the same couplings, quantum spins that all had one S would have mean-field and Curie–Weiss temperatures (S + 1)/S times as large as these classical ones. But the model's moments differ in size, and if the real spins do too, no such factor holds.", "The remaining notes are on the crystal's structure and ground state.", "In its magnetic order, a distortion strains the crystal by up to 0.3%, which is averaged out in the structure that is given."]}, "run_times": {"this_property": ["r²SCAN+rVV10 single point, 7 runs (22 atoms, 32 k-points, spin-polarised): 15 s to 2.1 min each on 16 vCPUs, summing to 5.6 min.", "r²SCAN+rVV10 single point, 17 runs (spin-polarised): from 99 s to 15 min (both of those: 22 atoms, 32 k-points) on 16 vCPUs, summing to 1.8 h.", "r²SCAN+rVV10 single point, with its SCF unconverged (22 atoms, 32 k-points, spin-polarised): 4.7 min on 16 vCPUs (Intel Xeon).", "UppASD, classical Heisenberg Monte Carlo temperature scan with the model's ground state (6 spins and 8 couplings per cell, supercells of some thousands of spins): 3.7 min on 16 vCPUs (AMD EPYC).", "Together these used 32 vCPU-hours."]}}